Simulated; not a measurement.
{"formula": "Mg15ZnO16", "space_group": "P4/mmm", "property": "vacancy", "of": {"defect": "Zn vacancy", "charge": 0}, "method": {"name": "r²SCAN supercell, relaxed in a fixed cell", "program": "dft", "known_error": "In 25 pure metals the vacancy's energy was 0.3 eV from the measured one on average and up to 1.1 eV off, and five vacancies other than O's in compounds with a gap were 0.2 to 1.1 eV too low; no alloy or metallic compound was checked, and of magnetic compounds only two oxides, whose O vacancies were 0.3 and 0.9 eV too high."}, "notes": ["It is in a supercell of 128 atoms that repeats every 11.9 Å.", "In the compound the chemical potential of Zn is at most its element's, and wherever it is lower, the vacancy costs less by as much.", "Only the neutral defect was calculated, though in a crystal with a gap a charged one may cost less.", "The remaining notes are on the crystal's structure and ground state.", "The gap in r²SCAN is typically 20 to 30% too narrow, by our tests."], "caution": "Some of these results are doubtful; see the notes after them.", "structure": {"cell": {"a": 5.952, "c": 8.418}, "sites": [["Mg", "1a", 0, 0, 0], ["Mg", "1b", 0, 0, 0.5], ["Mg", "1c", 0.5, 0.5, 0], ["Mg", "2e", 0, 0.5, 0.5], ["Mg", "2f", 0, 0.5, 0], ["Mg", "8r", 0.25, 0.25, 0.2501], ["Zn", "1d", 0.5, 0.5, 0.5], ["O", "2g", 0, 0, 0.2497], ["O", "2h", 0.5, 0.5, 0.2471], ["O", "4i", 0, 0.5, 0.2504], ["O", "4j", 0.2499, 0.2499, 0], ["O", "4k", 0.2473, 0.2473, 0.5]], "relaxed_in": "r²SCAN", "starting_structure": "a guess, made by putting other elements into another crystal's structure, and relaxing or resizing it with learned potentials"}, "values": {"formation_energy_with_its_atom_put_in_its_element_eV": 5.97, "the_same_with_no_atom_moved_eV": 7.21, "element_as": "hcp Zn (space group P6_3/mmc)", "change_of_net_moment_muB": null}, "ground_state": {"method": "r²SCAN", "program": "dft", "energy_above_hull_meV_per_atom": 6, "magnetic_order": "none"}, "notes_on_the_results": {"notes": ["Relaxing moves the nearest atoms: 6 O by 0.10 Å outwards.", "It has no moment. A state with 2.0 μB lies 0.09 eV lower in this cell. It was set aside, since it lies higher once each has its estimated correction for band filling. That estimate is rough for such a vacancy, so its moment is unsure. The crystal's gap in r²SCAN is 5.03 eV, and the vacancy leaves 2.0 holes in the valence band or near it. Electrons or holes crowd the band of so small a cell, and an estimate of that, 0.40 eV, has been taken off the energy. Even so, the vacancy's energy can lie 0.5 eV from a lone one's.", "Many real oxides, nitrides and halides trap a hole on one or two anions beside a cation's vacancy, and a functional without exact exchange tends to spread it. So such a vacancy's empty levels may lie much deeper in the gap, and nothing here shows that it is a shallow acceptor.", "A learned potential (PET-OMat) gave DFT its first guess, and found no other low minimum by pushing the atoms around this vacancy. Two further starting structures for DFT had a new bond between two of the vacancy's anions. Those gave no clearly lower form."]}, "run_times": {"this_property": ["The learned potential PET-OMat, relaxations of a supercell with a vacancy (127 atoms, 1 defect position): 45 s on 16 vCPUs (AMD EPYC).", "r²SCAN relaxation in a fixed cell, 7 runs (2×2×2 k-mesh): from 27 s (127 atoms, 4 steps) to 2.1 min (127 atoms, 8 steps) on 16 vCPUs, summing to 8.5 min.", "r²SCAN single point, 8 runs (127 atoms): from 17 s (16 k-points) to 1.8 min (2×2×2 k-mesh, spin-polarised) on 16 vCPUs, summing to 6.9 min.", "r²SCAN single point, 2 runs (32 atoms): 15 s (32 k-points) and 19 s (64 k-points) on 4 vCPUs (Intel Xeon).", "Together these used 4.4 vCPU-hours.", "Its runs, timed or not, include those on the perfect crystal, but not any shared ones behind its element's energy."]}}